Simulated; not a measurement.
{"formula": "ReTcS4", "space_group": "P-1", "property": "spin–orbit splittings at the band edges", "method": {"name": "r²SCAN with spin–orbit coupling", "program": "dft", "known_error": "In our tests on 11 semiconductors with no atom heavier than tellurium, r²SCAN's split-off energies were typically 5% under the measured ones (in Carrier and Wei, arXiv:cond-mat/0403409), while its gaps are usually too narrow, and its spin splittings have had only one test against measurement (Sakano et al., arXiv:1205.3005)."}, "notes": ["The bands, and so the gap, were made self-consistent with spin–orbit coupling, with no atom moved.", "The crystal has an inversion, which with time reversal keeps every level twofold, so no band's spins are split.", "Coordinates of k are in the reciprocal axes of the conventional cell."], "caution": "The crystal's structure or ground state is in some doubt; see the notes after the results.", "structure": {"cell": {"a": 6.366, "b": 6.46, "c": 6.428, "alpha": 91.49, "beta": 105.01, "gamma": 118.9}, "sites": [["Re", "2i", 0.0113, 0.2132, 0.0016], ["Tc", "2i", 0.4405, 0.1892, 0.0065], ["S", "2i", 0.2263, 0.8448, 0.7469], ["S", "2i", 0.2475, 0.1166, 0.2827], ["S", "2i", 0.2537, 0.6338, 0.1962], ["S", "2i", 0.2714, 0.3897, 0.7794]], "relaxed_in": "r²SCAN+rVV10", "starting_structure": "a calculated one from the Open Quantum Materials Database"}, "values": {"r²SCAN_gap_without_the_coupling_eV": 1.06, "r²SCAN_gap_with_the_coupling_eV": 1.03, "valence_top_at": "near k = (0.02, −0.2, 0.28)", "conduction_bottom_at": "zone-boundary point k = (0, 0, 0.5)", "valence_spin_splitting_meV": 0, "valence_spin_splitting_coefficient_α_eV_Å": 0, "conduction_spin_splitting_meV": 0, "conduction_spin_splitting_coefficient_α_eV_Å": 0}, "ground_state": {"method": "r²SCAN+rVV10", "program": "dft", "energy_above_hull_meV_per_atom": 0, "magnetic_order": "none"}, "notes_on_the_results": {"notes": ["Without the coupling, neither edge is a threefold level that lies clear of the other bands, so no split-off energy is given.", "The remaining notes are on the crystal's structure and ground state.", "At its size, the gap in r²SCAN+rVV10 is typically 20 to 40% too narrow, by our tests, and can be under half the real one."]}, "run_times": {"this_property": ["r²SCAN single point (12 atoms, 48 k-points): 13 s on 4 vCPUs (Intel Xeon).", "r²SCAN single point (12 atoms, 180 k-points): 12 s on 16 vCPUs (Intel Xeon).", "r²SCAN single point with band energies (12 atoms, 48 k-points, bands at 191 k-points): 16 s on 16 vCPUs (Intel Xeon).", "r²SCAN single point with band energies, 2 runs (12 atoms, 48 k-points): 8 s (bands at 37 k-points) and 20 s (bands at 15 k-points) on 4 vCPUs.", "r²SCAN+SOC single point with band energies (12 atoms, 48 k-points, with a search for the band edges over many further k-points): 28 s on 16 vCPUs (Intel Xeon).", "Together these used 18 vCPU-minutes."]}}